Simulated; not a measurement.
{"formula": "La2RuIrP2O2", "space_group": "P-4m2", "property": "plasma frequency and Fermi velocity", "method": {"name": "r²SCAN", "program": "The DFT code and BoltzTraP2 26.3.1", "known_error": "In our tests on 28 metals, its plasma frequencies missed the measured ones by 13% in the median and were mostly too high, most of all in the magnets Fe and FeSn, at 1.7 and 2.6 times the measured."}, "notes": ["BoltzTraP2 interpolated the bands from 360 irreducible k-points. The sums over the Fermi surface are at 300 K, without spin–orbit coupling. The plasma frequency is Drude's, unscreened. All electrons are taken to have one mean free path λ, which isn't calculated. Correlations that make electrons heavier are left out."], "structure": {"cell": {"a": 4.027, "c": 8.574}, "sites": [["La", "2g", 0, 0.5, 0.3552], ["Ru", "1a", 0, 0, 0], ["Ir", "1b", 0.5, 0.5, 0], ["P", "2g", 0, 0.5, 0.8605], ["O", "1c", 0.5, 0.5, 0.5], ["O", "1d", 0, 0, 0.5]], "relaxed_in": "r²SCAN", "starting_structure": "a calculated one from the Open Quantum Materials Database"}, "values": {"plasma_frequency_eV": 2.79, "rms_fermi_velocity_1e5_m_per_s": 5.91, "resistivity_times_mean_free_path_1e-16_ohm_m2": 37.4, "lowest_plasma_frequency_eV": 0.28, "highest_plasma_frequency_eV": 3.41, "resistivity_times_mean_free_path_along_best_axis_1e-16_ohm_m2": 25.0, "resistivity_times_mean_free_path_along_worst_axis_1e-16_ohm_m2": null}, "ground_state": {"method": "r²SCAN", "program": "dft", "energy_above_hull_meV_per_atom": 0, "magnetic_order": "none"}, "notes_on_the_results": {"notes": ["The plasma frequency is 3.41 eV in the ab plane and 0.28 along c, with a root mean square of 2.79. On their own k-mesh, these sums have 0.15 states per eV and atom at the Fermi level.", "The resistivity times λ is 25.0 × 10⁻¹⁶ Ω m² in the ab plane and 3600 along c, with a harmonic mean of 37.4. A product of over 999 isn't given as a value, since it is only rough, and the k-mesh's noise can make it far too low."]}, "run_times": {"this_property": ["r²SCAN single point with band energies, 2 runs (8 atoms, 294 k-points): 18 s (bands at 65 k-points) and 22 s (bands at 147 k-points) on 4 vCPUs (AMD EPYC).", "r²SCAN single point with band energies, 3 runs (8 atoms, 294 k-points): from 11 s (bands at 320 k-points) to 12 s (bands at 360 k-points) on 16 vCPUs (AMD EPYC), summing to 35 s.", "BoltzTraP2, band interpolation and Boltzmann transport, 3 runs (8 atoms, 2 bands): from 3 s (65 irreducible k-points) to 4 s (360 irreducible k-points) on 4 vCPUs (AMD EPYC), summing to 10 s.", "Together these used 13 vCPU-minutes."]}}